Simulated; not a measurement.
{"step": "CCCC(C)O* → CCCCC* + O*", "face": "θ-CuAl₂(001)", "about": "Part of a network of reactions for the thermal atomic layer deposition of CuAl2 on itself. The slab was cut from the crystal at rev-vdW-DF2's lattice (a = 6.044, c = 4.870 Å), and is 7.1 Å thick, with its lowest 55% of atoms held and Al outermost. In rev-vdW-DF2 it had the lowest surface energy of 29 endings of 9 low-index faces that aren't polar, each in its smallest cell, at chemical potentials midway between those of the film's equilibria with its two neighbouring solids. In rev-vdW-DF2's tests of this slab with Cl, CO and an adatom, a finer k-mesh than the energies' moved an energy of adsorption by up to 0.07 eV (5.8%), a wider cell (where the site was the same) by 0.02 eV (1.8%), and more held layers by 0.10 eV (8.0%), where the percentages are of those energies' mean size. The film is taken to be this form of the crystal, though it may grow in another, or be amorphous.", "method": "Plane-wave PAW DFT in our DFT code. rev-vdW-DF2 made the structures and vibrations, from starts that learned potentials proposed, and r²SCAN+rVV10, optB88-vdW and RPBE are single points on those structures. optB88-vdW is close kin to rev-vdW-DF2, so their agreement shows little, and RPBE has no dispersion, so it binds large fragments too weakly. A star marks what is adsorbed. Each fragment is alone in its cell on a clean face, where a film that grows is crowded and rough. Energies are electronic, with no zero-point energy unless they say so. The slab is Al64Cu24, with its lowest 48 atoms held, in a cell of 1.46 nm² by 22.5 Å, with a dipole correction. Its k-mesh is 3×3 for structures and 3×3 for energies, which are extrapolated from a Gaussian smearing of 0.2 eV. Each energy had a search for lower electronic states. rev-vdW-DF2's also tested for a magnet, and the other methods have spin only where it found one. Wavenumbers are with the slab held still, so by the reduced mass the stretch of a bond to one of its atoms is too low, by up to about half where that atom is much the lighter. Reactants and products are each at their lowest found, and apart, from runs that aren't among those timed here. Atoms count as bonded within 1.22 times the sum of their covalent radii plus 0.1 Å, and hollows of different stacking aren't told apart.", "search": "The learned potential PET-MAD began 18 scans and 40 guesses with the bonds half made, and refined the lowest, which it also tried at 24 other places. Another learned potential climbed from 32 copies of the lowest tops. DFT tried 3 of the lowest paths, and a lower one may exist. Moves between sites and conformers are taken to be faster than the step. One calculator jumped between all these structures, which is the likely cause of any warning on its trajectory's energy.", "known_errors": ["Against 15 barriers of small molecules on Ru, Rh, Ir and NiAl, derived from measurements (three are those of functionals that match molecular beams, one of them RPBE), the mean absolute error was 0.41 eV (46% of the mean size) in rev-vdW-DF2, 0.50 (55%) in r²SCAN+rVV10, 0.35 (39%) in optB88-vdW and 0.16 (18%) in RPBE. On average rev-vdW-DF2 put the 7 from the gas 0.56 eV (77%) too low, the 5 splittings on the surface 0.29 eV (31%) too low and the 3 recombinations 0.28 eV (22%) too high. In rev-vdW-DF2, 29 differences between them of over 0.2 eV (0.87 on average) were 58% off, and 86% had the right sign. So rev-vdW-DF2 missed our pass mark (0.2 eV and 25%, with differences under 50% off and 85% right in sign). RPBE met it. Trends between faces are barely tested. No measured case had a halogen, a precursor or a large ligand, or was on Mo or a silicide.", "No measured case had B, Si, P, a bare cluster or a C–C scission, and the error in an energy of formation grows with each atom.", "A random 162 steps were searched again on PET-MAD alone, about three times as hard and from another seed. In rev-vdW-DF2 its top was over 0.1 eV lower (about 14% of a typical barrier) in 24, and that much higher in 11. Only 10 of the lower ones were converged saddles that lead to the products, and those were at most 0.5 eV lower.", "As a test of the program alone, VASP made r²SCAN+rVV10 single points on the same structures for 1099 steps of smaller fragments without spin. Its barriers differed from our DFT code's by a mean 0.004 eV (0.6% of their mean size), and by at most 0.03."], "outcome": "The top is a saddle that was converged on DFT's forces, with a negative curvature along its mode. DFT relaxations from its two sides gave the structures before and after it. Those could stop at 0.05 eV/Å, so either may be a shelf and no true minimum.", "top_above_the_reactants_eV": {"rev-vdW-DF2": 0.68, "r²SCAN+rVV10": 0.76, "optB88-vdW": 0.6, "RPBE": 0.77, "range": "0.17 eV, 24% of their mean size (0.16 eV without RPBE)"}, "reaction_energy_eV": {"rev-vdW-DF2": -1.38, "r²SCAN+rVV10": -1.53, "optB88-vdW": -1.44, "RPBE": -1.39, "range": "0.15 eV, 10% of their mean size (0.15 eV without RPBE)", "signs": "agree"}, "rates": {"about": "By transition-state theory, at kT/h over the highest in free energy of the top and the two sides, with no tunnelling, diffusion or count of equivalent paths. Where two fragments meet, a constant is per site, and is to be multiplied by both coverages. The adsorbate's atoms vibrate harmonically on a rigid slab, with imaginary modes and those under 50 cm⁻¹ raised to that, which understates the entropy of what is loosely bound.", "°C": [200, 300, 400], "forward": {"rev-vdW-DF2_zero_point_change_to_the_top_eV": -0.06, "rev-vdW-DF2_prefactor_over_the_top_at_300_°C_per_s": "1.2e+13", "log10_rate_constant_per_s": {"rev-vdW-DF2": [6.4, 7.6, 8.5], "r²SCAN+rVV10": [5.5, 6.9, 7.9], "optB88-vdW": [7.2, 8.3, 9.0], "RPBE": [5.5, 6.9, 7.8], "range": [1.7, 1.4, 1.2], "range_without_RPBE": [1.7, 1.4, 1.1]}}, "backward": {"rev-vdW-DF2_zero_point_change_to_the_top_eV": 0.01, "rev-vdW-DF2_prefactor_over_the_top_at_300_°C_per_s": "3.2e+12", "log10_rate_constant_per_s": {"rev-vdW-DF2": [-9.6, -5.7, -3.0], "r²SCAN+rVV10": [-12.0, -7.7, -4.7], "optB88-vdW": [-9.4, -5.6, -2.9], "RPBE": [-10.5, -6.5, -3.7], "range": [2.6, 2.1, 1.8], "range_without_RPBE": [2.6, 2.1, 1.8]}}}, "in_rev-vdW-DF2": {"apart": {"CCCC(C)O*": "C to 2 Al; C to 1 Al (×3); C to 3 Al; O to 1 Al", "CCCCC*": "C to 3 Al (×2); C to 1 Al (×2)", "O*": "O to 3 Al"}, "along_the_path": {"before": {"eV_against_the_top_on_the_structures_mesh": -0.69, "parting_C4–O6_Å": 1.36, "bonded": "C to 2 Al; C to 1 Al (×3); C to 3 Al; O to 1 Al"}, "top": {"eV_against_the_top_on_the_structures_mesh": 0.0, "parting_C4–O6_Å": 1.84, "bonded": "C to 2 Al (×2); C to 1 Al; C to 3 Al; O to 2 Al"}, "after": {"eV_against_the_top_on_the_structures_mesh": -0.92, "parting_C4–O6_Å": 3.09, "bonded": "C to 2 Al; C to 1 Al; C to 3 Al; O to 2 Al"}}, "at_the_top": {"bonds_to_the_slab_Å": {"C1–Al(s)": [1.97, 1.99], "C3–Al(s)": [2.4], "C4–Al(s)": [2.16, 2.49], "C5–Al(s)": [1.99, 2.0, 2.24], "O6–Al(s)": [1.82, 1.87]}, "own_bonds_Å": {"C1–C2": 1.32, "C2–C3": 1.29, "C3–C4": 1.34, "C4–C5": 1.37}, "bader_charge_e": -4.69, "bader_charges_e": {"C1": -1.18, "C2": -0.33, "C3": -0.16, "C4": -0.18, "C5": -1.41, "O6": -1.42}, "work_function_eV": {"clean": 4.06, "with_it": 4.45}, "largest_move_of_a_slab_atom_Å": 1.07, "wavenumbers_cm-1": "395i 157 181 193 309 356 362 381 451 482 503 540 585 680 895 1237 1601 1865", "structure_Å": "C1 0.00 0.00 1.37; C2 -0.89 -0.82 1.90; C3 -1.83 -1.64 2.20; C4 -2.61 -2.68 1.88; C5 -2.57 -3.90 1.25; O6 -4.39 -2.25 1.71; Al(s) 1.18 -0.92 0.06; Al(s) -0.94 1.26 0.18; Al(s) -1.92 -2.24 -0.11; Al(s) -4.50 -3.87 0.78; Al(s) -1.13 -4.95 0.34; Al(s) -4.81 -1.06 0.39"}}, "doubts": ["Some of these results are doubtful; see the notes after them."], "notes_on_the_results": {"doubts": ["CCCC(C)O* moves an atom of the slab by 0.77 Å, so it doesn't simply lie on the face as that was cut.", "CCCCC* moves distant atoms of the slab by up to 0.49 Å, so its energy may include a change of the face itself.", "The top moves an atom of the slab by 1.07 Å, so it doesn't simply lie on the face as that was cut."]}, "run_times": ["a search for a fragment's poses with the learned potential PET-MAD (94 atoms): 752 s on 16 vCPUs (AMD EPYC).", "a search for a step's saddles with the learned potential PET-MAD (94 atoms): 731 s on 16 vCPUs (AMD EPYC).", "rev-vdW-DF2 search for a saddle and its ends in our DFT code, with the learned potential PET-MAD choosing the steps (94 atoms): 1,486 s on 16 vCPUs (AMD EPYC).", "rev-vdW-DF2 relaxation of a slab in our DFT code (88 atoms): 45 s on 16 vCPUs (AMD EPYC).", "rev-vdW-DF2 single point on a slab in our DFT code, with a search for lower electronic states, 3 runs (88 to 94 atoms): 23 to 416 s each on 16 vCPUs (AMD EPYC).", "r²SCAN+rVV10 single point on a slab in our DFT code, with a search for lower electronic states, 2 runs (88 to 94 atoms): 96 to 334 s each on 16 vCPUs (AMD EPYC, Intel Xeon).", "optB88-vdW single point on a slab in our DFT code, with a search for lower electronic states, 2 runs (88 to 94 atoms): 29 to 50 s each on 16 vCPUs (AMD EPYC).", "RPBE single point on a slab in our DFT code, with a search for lower electronic states, 2 runs (88 to 94 atoms): 28 to 58 s each on 16 vCPUs (AMD EPYC).", "searches for saddles and their ends with a learned potential, and not DFT (94 atoms): 19 s on one shared H100.", "rev-vdW-DF2 force constants of an adsorbate by finite differences in our DFT code (94 atoms): 1,374 s on 16 vCPUs (AMD EPYC)."]}